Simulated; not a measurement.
{"formula": "Rb3LiNp2Se6", "space_group": "C2/m", "property": "band gap", "method": {"name": "HSE06, without phonons or spin–orbit coupling", "program": "dft", "known_error": "We have no test on such magnets, and in our tests on four magnetic dioxides of actinides HSE06 missed the measured gap by 0.3 eV on average."}, "notes": ["Whether the gap is direct is judged in the zone of the magnetic cell, which is twice as large as the crystal's primitive cell and folds its bands.", "Spin–orbit coupling, which is left out, splits a partly filled f shell, and may change this gap markedly.", "The remaining notes are on the crystal's structure and ground state.", "A partly filled 5f shell has several states in r²SCAN, and a calculation can end in one that is up to 0.1 eV per atom above the lowest, with another gap and another ranking of the magnetic orders.", "The ground state's moments on neptunium are the spins alone, without the orbital moments that spin–orbit coupling brings. The real moments on neptunium, and their order, may be quite different, or they may vanish.", "r²SCAN puts the filled 5f levels of neptunium too high and the empty ones too low, so the real gap may be much wider than r²SCAN's.", "r²SCAN+rVV10 can choose the wrong magnetic order, or give one to a crystal that really has none."], "caution": "The crystal's structure or ground state is in some doubt; see the notes after the results.", "values": {"band_gap_eV": 2.3, "gap_type": "direct", "least_direct_gap_eV": 2.3, "band_gap_with_spin_orbit_eV": null}, "structure": {"cell": {"a": 7.307, "b": 12.669, "c": 8.2, "beta": 107.08}, "sites": [["Rb", "2a", 0, 0, 0], ["Rb", "4g", 0, 0.3413, 0], ["Li", "2d", 0, 0.5, 0.5], ["Np", "4h", 0, 0.1673, 0.5], ["Se", "4i", 0.2197, 0, 0.6917], ["Se", "8j", 0.2391, 0.3264, 0.6972]], "relaxed_in": "r²SCAN+rVV10", "starting_structure": "a calculated one from the Alexandria database"}, "ground_state": {"method": "r²SCAN+rVV10", "program": "dft", "energy_above_hull_meV_per_atom": 11, "band_gap_eV": 1.19, "band_gap_with_spin_orbit_eV": 1.03, "magnetic_order": "antiferromagnetic"}, "notes_on_the_results": {"notes": ["HSE06 with spin–orbit coupling isn't set up here for magnets. The change that the coupling makes in r²SCAN+rVV10 would leave a gap of 2.14 eV, but what it does to this partly filled shell there needn't hold in HSE06.", "The remaining notes are on the crystal's structure and ground state.", "The ground state's band edges weren't searched for again with spin–orbit coupling, so its gap with that may be too wide."]}, "run_times": {"this_property": ["HSE06 single point with band energies, 2 runs (24 atoms, 12 k-points, bands at 8 k-points, spin-polarised): 20 to 22 min each on 32 vCPUs (Intel Xeon).", "PBEsol+U single point, 2 runs (24 atoms, 4 k-points, spin-polarised): 26 s to 6.2 min each on 4 vCPUs (Intel Xeon).", "PBEsol+U search for the lowest filling of the orbitals (24 atoms, 4 k-points, spin-polarised, light settings): 7.5 min on 4 vCPUs (Intel Xeon).", "Together these used 24 vCPU-hours."]}}